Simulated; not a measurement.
{"formula": "Mo3Rh6Pt", "space_group": "P2_1/m", "property": "Bader charges", "method": {"name": "r²SCAN, with Bader's analysis of the density", "program": "our DFT code", "known_error": "In our tests on over 100 crystals, our DFT code's and VASP's mean charges of an element differed by 0.01 e in the median, and by about 0.3 e at most, in perchlorates, where our DFT code's match a calculation with all the electrons."}, "notes": ["Sites are numbered by element in the order of the structure's list, and are given only where an element's atoms differ by 0.05 e or more.", "A Bader charge is not an oxidation state: in a salt it's usually smaller, and in an alloy it also counts how the atoms share the space.", "Our own script averages the atoms' charges, and gives any maximum of the density on a bond between two like atoms of a non-metal or metalloid to those atoms.", "Electrons between the atoms, as in an electride, count as an atom's unless the density has a maximum there.", "The values leave out spin–orbit coupling."], "values": {"mean_charges_e": {"Mo": 0.86, "Rh": -0.35, "Pt": -0.46}, "charges_of_unlike_sites_e": {"Mo1": 0.76, "Mo2": 0.94, "Mo3": 0.87, "Rh1": -0.27, "Rh2": -0.28, "Rh3": -0.37, "Rh4": -0.34, "Rh5": -0.31, "Rh6": -0.55}, "mean_basin_volumes_Å3": {"Mo": 12.9, "Rh": 14.6, "Pt": 16.3}}, "structure": {"cell": {"a": 7.277, "b": 4.362, "c": 9.479, "beta": 108.35}, "sites": [["Mo", "2e", 0.0997, 0.25, 0.2318], ["Mo", "2e", 0.2945, 0.25, 0.0311], ["Mo", "2e", 0.693, 0.25, 0.6305], ["Rh", "2e", 0.1049, 0.25, 0.7379], ["Rh", "2e", 0.3076, 0.25, 0.5376], ["Rh", "2e", 0.4954, 0.25, 0.3286], ["Rh", "2e", 0.506, 0.25, 0.8375], ["Rh", "2e", 0.6991, 0.25, 0.1328], ["Rh", "2e", 0.8988, 0.25, 0.9322], ["Pt", "2e", 0.8976, 0.25, 0.4332]], "relaxed_in": "r²SCAN", "starting_structure": "a calculated one from the Alexandria database"}, "ground_state": {"method": "r²SCAN", "program": "our DFT code", "energy_above_hull_meV_per_atom": 46, "magnetic_order": "none"}, "run_times": {"this_property": ["Our DFT code, r²SCAN single point with Bader charges (20 atoms, 320 k-points): 53 s on 16 vCPUs (Intel Xeon)."]}}